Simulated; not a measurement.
{"formula": "SrMgZnF6", "space_group": "P-31c", "property": "Raman spectrum", "method": {"name": "harmonic modes at Γ, from force constants, Born charges and Raman tensors by perturbation theory in r²SCAN, with Placzek's formula for a powder's areas at 532 nm and 300 K, off resonance", "program": "The DFT code, with our own scripts for the modes, their symmetries and their areas", "known_error": "In our tests on 40 insulators, half of 110 measured Raman lines were met within 1.4%, and nine in ten within 7%; the line of largest area was the one that is measured strongest in 8 of 10 crystals (whose spectra we took from memory), and no efficiency was set against a measured one."}, "notes": ["Strongest means of largest area. Widths aren't calculated, and a narrow line may stand taller.", "Only a few kinds of bond are examined in naming a mode's motion, so it may also stretch others.", "The remaining notes are on the crystal's structure and ground state.", "The gap of a halide in r²SCAN is typically 25 to 35% too narrow, by our tests."], "values": {"lines_allowed_by_symmetry": 11, "strongest_line_cm-1": 452, "strongest_line_percent_of_area": 46, "strongest_line_efficiency_1e-9_per_cm_per_sr": 6.9, "total_efficiency_1e-9_per_cm_per_sr": 15, "lines": [{"frequency_cm-1": 84, "symmetry": "Eg", "area_percent_of_strongest": "<1", "kinetic_energy_and_motion": "F 56%, Zn 34%"}, {"frequency_cm-1": 136, "symmetry": "Eg", "area_percent_of_strongest": 25, "kinetic_energy_and_motion": "F 97%"}, {"frequency_cm-1": 203, "symmetry": "Eg", "area_percent_of_strongest": 8, "kinetic_energy_and_motion": "F 73%, Zn 26%"}, {"frequency_cm-1": 216, "symmetry": "A1g", "area_percent_of_strongest": 8, "kinetic_energy_and_motion": "F 100%"}, {"frequency_cm-1": 274, "symmetry": "Eg", "area_percent_of_strongest": 10, "kinetic_energy_and_motion": "F 94%; stretches Zn–F"}, {"frequency_cm-1": 289, "symmetry": "Eg", "area_percent_of_strongest": 2, "kinetic_energy_and_motion": "F 56%, Zn 25%, Mg 18%"}, {"frequency_cm-1": 325, "symmetry": "Eg", "area_percent_of_strongest": 7, "kinetic_energy_and_motion": "F 98%"}, {"frequency_cm-1": 379, "symmetry": "Eg", "area_percent_of_strongest": 10, "kinetic_energy_and_motion": "F 71%, Mg 25%; stretches Zn–F"}, {"frequency_cm-1": 403, "symmetry": "A1g", "area_percent_of_strongest": 4, "kinetic_energy_and_motion": "F 100%"}, {"frequency_cm-1": 452, "symmetry": "A1g", "area_percent_of_strongest": 100, "kinetic_energy_and_motion": "F 100%"}, {"frequency_cm-1": 453, "symmetry": "Eg", "area_percent_of_strongest": 44, "kinetic_energy_and_motion": "F 55%, Mg 43%; stretches Mg–F"}], "optical_modes_by_where_symmetry_allows_them": {"Raman": "3A1g + 8Eg", "infrared": "5A2u + 9Eu", "neither Raman nor infrared": "4A1u + 5A2g"}, "mean_electronic_permittivity": 2.07}, "structure": {"cell": {"a": 5.268, "c": 10.397}, "sites": [["Sr", "2b", 0, 0, 0], ["Mg", "2c", "1/3", "2/3", 0.25], ["Zn", "2d", "2/3", "1/3", 0.25], ["F", "12i", 0.0065, 0.3696, 0.1439]], "relaxed_in": "r²SCAN", "starting_structure": "a calculated one from the Alexandria database"}, "ground_state": {"method": "r²SCAN", "program": "dft", "energy_above_hull_meV_per_atom": 17, "magnetic_order": "none"}, "notes_on_the_results": {"notes": ["A spectrum might not resolve the strongest and the line at 453.3 cm⁻¹. As one line, they would have an efficiency of 9.92 × 10⁻⁹ per cm and steradian, but only vibrations that symmetry makes equal count as one line here.", "In the vibration at 452 cm⁻¹, with the largest move of an atom taken as 0.1 Å, the first-order changes of length include +0.05 Å for Mg–F (1.98 Å long), +0.08 Å for Zn–F (2.03 Å long) and −0.09 Å for Sr–F (2.44 Å long).", "A separate calculation of its harmonic spectrum, by frozen waves, found no imaginary mode at its own wavevectors."]}, "run_times": {"this_property": ["r²SCAN DFPT Γ-point phonons, permittivity and Born charges with their ground state (18 atoms, 48 k-points, further k-points of its own for the field's response): 34 s on 16 vCPUs (AMD EPYC).", "r²SCAN DFPT Raman tensors and χ⁽²⁾ with their ground state (18 atoms, 18 k-points, 32-point k-mesh for the density and further k-points of its own for the field's response): 38 s on 16 vCPUs (Intel Xeon).", "Together these used 19 vCPU-minutes."]}}